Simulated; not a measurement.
{"formula": "Sr2RhCuAl4", "space_group": "Amm2", "property": "plasma frequency and Fermi velocity", "method": {"name": "r²SCAN", "program": "The DFT code and BoltzTraP2 26.3.1", "known_error": "In our tests on 28 metals, its plasma frequencies missed the measured ones by 13% in the median and were mostly too high, most of all in the magnets Fe and FeSn, at 1.7 and 2.6 times the measured."}, "notes": ["BoltzTraP2 interpolated the bands from 1400 irreducible k-points. The sums over the Fermi surface are at 300 K, without spin–orbit coupling. The plasma frequency is Drude's, unscreened. All electrons are taken to have one mean free path λ, which isn't calculated. Correlations that make electrons heavier are left out."], "values": {"plasma_frequency_eV": 3.78, "rms_fermi_velocity_1e5_m_per_s": 5.3, "resistivity_times_mean_free_path_1e-16_ohm_m2": 19.5, "lowest_plasma_frequency_eV": 3.15, "highest_plasma_frequency_eV": 4.34, "resistivity_times_mean_free_path_along_best_axis_1e-16_ohm_m2": 15.5, "resistivity_times_mean_free_path_along_worst_axis_1e-16_ohm_m2": 23.6}, "structure": {"cell": {"a": 7.293, "b": 4.172, "c": 11.452}, "sites": [["Sr", "2a", 0, 0, 0], ["Sr", "2b", 0.5, 0, 0.0909], ["Rh", "2a", 0, 0, 0.2664], ["Cu", "2b", 0.5, 0, 0.8194], ["Al", "4c", 0.188, 0, 0.7291], ["Al", "4c", 0.3134, 0, 0.3639]], "relaxed_in": "r²SCAN", "starting_structure": "a calculated one from the Open Quantum Materials Database"}, "ground_state": {"method": "r²SCAN", "program": "dft", "energy_above_hull_meV_per_atom": 7, "magnetic_order": "none"}, "notes_on_the_results": {"notes": ["The plasma frequency is 4.34 eV along b, 3.77 along a and 3.15 along c, with a root mean square of 3.78. On their own k-mesh, these sums have 0.42 states per eV and atom at the Fermi level.", "The resistivity times λ is 15.5 × 10⁻¹⁶ Ω m² along b, 21.2 along a and 23.6 along c, with a harmonic mean of 19.5."]}, "run_times": {"this_property": ["r²SCAN single point with band energies (8 atoms, 300 k-points, bands at 88 k-points): 27 s on 4 vCPUs (AMD EPYC).", "r²SCAN single point with band energies, 6 runs (8 atoms, 300 k-points): from 11 s (bands at 228 k-points) to 29 s (bands at 1,400 k-points) on 16 vCPUs (AMD EPYC), summing to 96 s.", "BoltzTraP2, band interpolation and Boltzmann transport, 4 runs (8 atoms, 5 bands): from 5 s (88 irreducible k-points) to 16 s (1,400 irreducible k-points) on 4 vCPUs (AMD EPYC), summing to 34 s.", "Together these used 30 vCPU-minutes."]}}